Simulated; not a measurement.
{"formula": "Mg2SnSiP4", "space_group": "I-4", "property": "Seebeck coefficient against doping and temperature", "of": {"carriers": "holes"}, "method": {"name": "Boltzmann equation at a constant relaxation time, on r²SCAN's bands with spin–orbit coupling", "program": "The DFT code and BoltzTraP2 26.3.1"}, "notes": ["BoltzTraP2 interpolated the bands from 404 k-points that symmetry leaves distinct, and misses further points near the edges by about 1 meV.", "Each mass is that of one parabolic band with as many holes and the same conductivity or Seebeck coefficient.", "The values without an axis are for grains of all orientations side by side.", "While one sign of carrier conducts, the coefficient depends on how the relaxation time changes with energy, and not on its length. The second set of values has scattering in proportion to the density of states, which in doped crystals missed measurements by more, nearly always falling short, and sometimes had the wrong sign.", "Doping only moves the Fermi level in the static crystal's bands, which is crude at 10²¹ per cm³. Phonon drag and polarons are left out, and whether the crystal can be so doped or so heated isn't calculated.", "The remaining notes are on the crystal's structure and ground state.", "The gap in r²SCAN is typically 20 to 30% too narrow, by our tests."], "caution": "Some of these results are doubtful; see the notes after them.", "structure": {"cell": {"a": 5.8, "c": 10.888}, "sites": [["Mg", "2a", 0, 0, 0], ["Mg", "2c", 0, 0.5, 0.25], ["Sn", "2b", 0, 0, 0.5], ["Si", "2d", 0, 0.5, 0.75], ["P", "8g", 0.2287, 0.273, 0.8661]], "relaxed_in": "r²SCAN", "starting_structure": "a calculated one from the Open Quantum Materials Database"}, "values": {"net_doping_per_cm3": [1e+18, 1e+19, 1e+20, 1e+21], "seebeck_coefficient_microvolt_per_K": {"300 K": [600, 405, 226, 96], "600 K": [724, 526, 332, 157], "900 K": [778, 580, 383, 193]}, "seebeck_coefficient_with_scattering_by_density_of_states_microvolt_per_K": {"300 K": [449, 260, 120, 25], "600 K": [607, 410, 223, 76], "900 K": [689, 491, 297, 127]}, "seebeck_coefficient_by_axis_microvolt_per_K": {"a": {"300 K": [604, 408, 226, 96], "600 K": [723, 526, 331, 156], "900 K": [778, 579, 382, 192]}, "c": {"300 K": [594, 400, 227, 95], "600 K": [726, 528, 334, 159], "900 K": [780, 582, 384, 194]}}, "conductivity_over_relaxation_time_1e18_per_ohm_m_s": {"300 K": [0.036, 0.36, 3.5, 30], "600 K": [0.03, 0.3, 2.9, 25], "900 K": [0.023, 0.23, 2.3, 21]}, "conductivity_over_relaxation_time_by_axis_1e18_per_ohm_m_s": {"a": {"300 K": [0.034, 0.34, 3.3, 28], "600 K": [0.028, 0.28, 2.7, 24], "900 K": [0.022, 0.22, 2.2, 19]}, "c": {"300 K": [0.042, 0.41, 3.9, 35], "600 K": [0.034, 0.34, 3.3, 29], "900 K": [0.027, 0.27, 2.7, 24]}}, "fermi_level_below_the_valence_band_top_eV": {"300 K": [-0.09, -0.03, 0.04, 0.15], "600 K": [-0.28, -0.16, -0.04, 0.11], "900 K": [-0.49, -0.31, -0.13, 0.06]}, "conductivity_mass_in_electron_masses": {"300 K": [0.78, 0.78, 0.8, 0.92], "600 K": [0.95, 0.95, 0.97, 1.1], "900 K": [1.2, 1.2, 1.2, 1.3]}, "seebeck_mass_in_electron_masses": {"300 K": [2.3, 2.3, 2.6, 3.4], "600 K": [3.0, 3.0, 3.0, 3.3], "900 K": [3.0, 3.0, 3.0, 3.0]}, "highest_power_factor_over_relaxation_time_1e10_W_per_m_K2_s": {"300 K": 28, "600 K": 63, "900 K": 78}, "doping_at_that_power_factor_per_cm3": {"300 K": 1e+21, "600 K": 1e+21, "900 K": 1e+21}, "seebeck_coefficient_at_that_power_factor_microvolt_per_K": {"300 K": 96, "600 K": 157, "900 K": 193}, "with_a_coefficient_of_at_least_100_microvolt_per_K": {"highest_power_factor_over_relaxation_time_1e10_W_per_m_K2_s": {"300 K": 27}, "doping_at_that_power_factor_per_cm3": {"300 K": 9e+20}, "seebeck_coefficient_at_that_power_factor_microvolt_per_K": {"300 K": 102}}, "gap_of_these_bands_eV": 1.96}, "ground_state": {"method": "r²SCAN", "program": "dft", "energy_above_hull_meV_per_atom": 4, "magnetic_order": "none"}, "notes_on_the_results": {"notes": ["The bands have a gap of 1.96 eV, against a gap of 1.97 eV without spin–orbit coupling.", "Within 0.3 eV of their top, the valence bands have maxima at Γ (one valley), at Γ (one valley, 0.07 eV lower), at Γ (one valley, 0.12 eV lower), at a point near k = (0.56, 0.06, 0) (4 valleys, 0.17 eV lower) and further off at other points. Here k is in the reciprocal axes of the conventional cell. Valleys with a barrier of under 15 meV between them count as one.", "The highest power factor is sought among the dopings of 10¹⁷ to 10²¹ per cm³ that give the coefficient the carriers' own sign, and leave the Fermi level within 0.5 eV of the gap. At 300, 600 and 900 K it is still rising at one of those limits. At 300 K its coefficient is under 100 μV/K in size, so the carriers' own conduction of heat would leave a poor thermoelectric."], "on_the_method": {"known_error": "In our only tests with gaps over 1 eV in r²SCAN, on three oxides and TiCoSb, whose gaps reach 2.2 eV, it fell short of all 14 measured coefficients, typically by a third."}}, "run_times": {"this_property": ["r²SCAN+SOC single point with band energies, 3 runs (8 atoms, 4×4×4 k-mesh): from 11 s (bands at 34 k-points) to 35 s (bands at 252 k-points) on 16 vCPUs (AMD EPYC), summing to 71 s.", "BoltzTraP2, band interpolation and Boltzmann transport (8 atoms, 20 bands, 404 irreducible k-points): 8 s on 4 vCPUs (AMD EPYC).", "BoltzTraP2, band interpolation and search for valleys (8 atoms, 20 bands, 404 irreducible k-points): 4 s on 4 vCPUs (AMD EPYC).", "Together these used 20 vCPU-minutes."]}}